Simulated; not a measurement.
{"formula": "MgCoIrAl", "space_group": "F-43m", "property": "magnetocrystalline anisotropy and orbital moments", "method": {"name": "r²SCAN with spin–orbit coupling, in the projected form, by second variation, summed by tetrahedra", "program": "dft", "known_error": "On 20 ferromagnetic metals in our tests, given their measured structures and orders, it had the measured easy direction for 16 and the anisotropy constant within a factor of two for 10, but another order can reverse its sign. r²SCAN has no unique form for spins that can tilt. On 60 random magnets with small cells, in the DFT code but with smearing, older PAW data and coarser k-meshes, the spin–orbit part in its multicollinear form, which we trust less, differed from the projected form's by a median of 21%, and had the other sign for 6. In the projected form, second variation came within 10% of self-consistent runs for 56 of the 58 of those that had both."}, "notes": ["In the calculated order, spins are opposed in half of the Co–Co pairs at 4.24 Å and in all at 6.00 Å. The real crystal's pattern can be another.", "With so heavy an element, second variation can be a third off a self-consistent result.", "The anisotropy is for 0 K, and includes the dipolar energy. We haven't tested the orbital moments against measurements.", "The remaining notes are on the crystal's structure and ground state.", "r²SCAN puts the magnetic metals Cr, Fe and Co too low in energy beside many of their compounds, so one that has been made can seem unstable, most of all where that element is among its competing phases.", "r²SCAN can give a metal moments that are too large, or that the real one lacks, and can choose the wrong order."], "values": {"anisotropy_constant_MJ_per_m3": 0.79, "anisotropy_energy_meV_per_magnetic_atom": 0.27, "easy_axis": "[1 −1 1]", "direction_is_clear_of_the_k_point_error": true, "orbital_moments_μB": {"spins along [1 −1 1]": {"Co": 0.025}, "spins along [110]": {"Co": 0.022}}}, "structure": {"cell": {"a": 5.995}, "sites": [["Mg", "4a", 0, 0, 0], ["Co", "4c", 0.25, 0.25, 0.25], ["Ir", "4d", 0.75, 0.75, 0.75], ["Al", "4b", 0.5, 0.5, 0.5]], "relaxed_in": "r²SCAN", "starting_structure": "a calculated one from the Open Quantum Materials Database"}, "ground_state": {"method": "r²SCAN", "program": "dft", "energy_above_hull_meV_per_atom": 88, "magnetic_order": "antiferromagnetic"}, "notes_on_the_results": {"notes": ["Spin–orbit coupling is added to the collinear state by second variation. In r²SCAN the spin moments within atomic spheres are Co ±1.31 μB.", "The easy axis is [1 −1 1]. Spins at right angles to it, along [110], cost 0.266 meV per magnetic atom more, so K = 0.79 MJ/m³, to within about 0.21 from the k-points and how they are summed. The order has less symmetry than the crystal, and this is for the domain whose spins are reversed by the shortest step along [101] and kept by that along [011].", "In meV per magnetic atom, the energy along [110] less that along [1 −1 1] is made of +0.272 from spin–orbit coupling in second variation with smearing, +0.000 from removing the smearing and −0.005 from the dipolar fields between the atoms (without a sample's shape). Half the change in each element's spin–orbit energy is Mg −0.002, Co +0.062, Ir +0.101, Al +0.001. That splits what two elements cause together equally between them, and would add up to the first part if second order were exact. Here the shares add up to +0.161, which is far from it, so they are at best a rough guide to which element causes the anisotropy.", "Orbital moments are means over a site's atoms, projected on orthogonalised (Löwdin) atomic orbitals, in second variation, and positive where parallel to the atom's spin.", "The dipolar part is summed over the spin density of the run without spin–orbit coupling. It leaves out each atom's field on itself, taking an atom to be all the points that lie nearest to it.", "In its projected form, r²SCAN sees the spin density only along the direction that is being tested, so a tilt of the spins away from that direction has no exchange field.", "The finest k-mesh has 10,584 points. The directions' energies are summed on it by tetrahedra, which have no smearing but converge more slowly with the k-mesh. The density, the spin and orbital moments and the elements' shares have a Gaussian smearing of 0.1 eV. The PAW data and the cutoff, of 627 eV, are the defaults of the DFT code."]}, "run_times": {"this_property": ["r²SCAN single point (8 atoms, 392 k-points, spin-polarised): 38 s on 4 vCPUs (Intel Xeon).", "NumPy and SciPy, dipolar sum over the spin density: 5 s on 4 vCPUs (Intel Xeon).", "r²SCAN single point with force-theorem magnetic anisotropy, continued from the converged state, 3 runs (8 atoms, 392 k-points, spin-polarised): from 2.1 min to 19 min (10,584-point k-mesh for the non-self-consistent bands) on 4 vCPUs (Intel Xeon), summing to 29 min.", "Together these used 2.0 vCPU-hours."]}}